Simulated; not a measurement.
{"formula": "LaPdAuSn", "space_group": "P-6m2", "property": "orbital make-up of the electronic states", "method": {"name": "r²SCAN, with Löwdin's projections of the states", "program": "our DFT code", "known_error": "In our tests on 61 crystals, our DFT code and VASP agreed within 0.05 eV on a centre and 1 point on a share nine times in ten, but another choice of orbitals often changes a share by 10 to 60% of itself, and typically moves a centre by 0.1 eV, or by 0.3 for an early metal's d and 0.7 for a metal's p."}, "notes": ["Our DFT code projects the states on free atoms' orbitals, made orthogonal by Löwdin's method, and our own script averages over energy, so counts and shares are approximate.", "A shell's centre is the mean energy of the middle 80% of its filled states, over all its element's atoms, and its marks are the means around their 10% and 90% points. Its count includes its share of the bonds, so a formally empty shell has one too.", "Energies are from the Fermi level, and states are counted down to −12 eV, or −17 for La 5d, Sn 5s and Sn 5p. A shell may have gaps between its marks, so its centre is a mean and needn't be a level. Weight in a distant band can pull a mark far out, and the centre too.", "Densities of states are of both spins, and are converged to about 5%, except beside narrow peaks and in dips. Those at the Fermi level are averaged over about 0.1 eV, so beside a steep edge they take in its tail.", "The rest of the states lies in shells that aren't named, such as most elements' outer s, or in no orbital, as between the atoms. Most metals' empty p shells aren't projected on, so their neighbours' counts and shares take in part of that weight.", "The d shell of La is wide enough to take in part of the neighbours' states, so its weight in the filled states and at the Fermi level can be too high.", "The f shell of La is empty in the free atom, so its count is mixed in from other states, and its weight in the filled states and at the Fermi level depends much on the projection.", "These states are calculated without spin–orbit coupling, which would split Au 5d and Sn 5p."], "values": {"filled_shells": {"La 5d": {"electrons_per_atom": 2.1, "centre_eV": -2.75, "lower_mark_eV": -6.5, "upper_mark_eV": -0.4}, "La 4f": {"electrons_per_atom": 0.2, "centre_eV": -2.35, "lower_mark_eV": -5.2, "upper_mark_eV": -0.3}, "Pd 4d": {"electrons_per_atom": 9.3, "centre_eV": -3.15, "lower_mark_eV": -4.6, "upper_mark_eV": -2.0}, "Au 5d": {"electrons_per_atom": 9.6, "centre_eV": -4.86, "lower_mark_eV": -5.6, "upper_mark_eV": -3.4}, "Sn 5s": {"electrons_per_atom": 1.4, "centre_eV": -7.69, "lower_mark_eV": -8.8, "upper_mark_eV": -2.6}, "Sn 5p": {"electrons_per_atom": 2.8, "centre_eV": -2.73, "lower_mark_eV": -5.6, "upper_mark_eV": -0.5}}, "states_at_the_fermi_level_per_eV_per_atom": 0.51, "mean_states_per_eV_per_atom_in_ranges_from_the_fermi_level": {"−1.5 to 0 eV": 0.5, "−0.3 to 0 eV": 0.38, "0 to 0.3 eV": 0.65, "0 to 1.5 eV": 0.42}, "shares_at_the_fermi_level_percent": {"Sn 5p": 34, "La 5d": 30, "Pd 4d": 13, "Au 5d": 5, "La 4f": 4, "Sn 5s": 2, "the rest": 11}, "states_at_the_fermi_level_per_eV_per_atom_of_its_element": {"La 5d": 0.62, "La 4f": 0.084, "Pd 4d": 0.26, "Au 5d": 0.1, "Sn 5s": 0.041, "Sn 5p": 0.7}}, "structure": {"cell": {"a": 4.751, "c": 9.47}, "sites": [["La", "1a", 0, 0, 0], ["La", "1d", "1/3", "2/3", 0.5], ["Pd", "2g", 0, 0, 0.313], ["Au", "2h", "1/3", "2/3", 0.158], ["Sn", "2i", "2/3", "1/3", 0.282]], "relaxed_in": "r²SCAN", "starting_structure": "a calculated one from the Open Quantum Materials Database"}, "ground_state": {"method": "r²SCAN", "program": "our DFT code", "energy_above_hull_meV_per_atom": 57, "magnetic_order": "none"}, "notes_on_the_results": {"notes": ["Within 1.5 eV of the Fermi level the density of states, per eV and atom and averaged over about 0.1 eV, is highest (0.70) at +0.15 eV. It stays above half of that from −0.18 to +0.78 eV. Within 1.5 eV of the Fermi level it is lowest (0.20) at +1.15 eV."]}, "run_times": {"this_property": ["Our DFT code, r²SCAN single point with density of states (8 atoms, 324 k-points, 1,792-point k-mesh for the density of states): 1.8 min on 4 vCPUs (Intel Xeon)."]}}